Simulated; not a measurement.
{"formula": "MnFeZn", "space_group": "I4mm", "property": "Bader charges", "method": {"name": "r²SCAN, with Bader's analysis of the density", "program": "our DFT code", "known_error": "In our tests on over 100 crystals, our DFT code's and VASP's mean charges of an element differed by 0.01 e in the median, and by about 0.3 e at most, in perchlorates, where our DFT code's match a calculation with all the electrons."}, "notes": ["A Bader charge is not an oxidation state: in a salt it's usually smaller, and in an alloy it also counts how the atoms share the space.", "Our own script averages the atoms' charges, and gives any maximum of the density on a bond between two like atoms of a non-metal or metalloid to those atoms.", "Electrons between the atoms, as in an electride, count as an atom's unless the density has a maximum there.", "The remaining notes are on the crystal's structure and ground state.", "r²SCAN puts the magnetic metals Cr, Fe and Co too low in energy beside many of their compounds, so one that has been made can seem unstable, most of all where that element is among its competing phases.", "r²SCAN can give a metal moments that are too large, or that the real one lacks, and can choose the wrong order.", "r²SCAN's large moments on Mn made several metals' volumes over 5% too large in our tests."], "values": {"mean_charges_e": {"Mn": 0.26, "Fe": -0.05, "Zn": -0.22}, "mean_basin_volumes_Å3": {"Mn": 12.8, "Fe": 13.2, "Zn": 13.9}}, "structure": {"cell": {"a": 2.602, "c": 11.803}, "sites": [["Mn", "2a", 0, 0, 0], ["Fe", "2a", 0, 0, 0.3354], ["Zn", "2a", 0, 0, 0.6722]], "relaxed_in": "r²SCAN", "starting_structure": "a calculated one from the Alexandria database"}, "ground_state": {"method": "r²SCAN", "program": "our DFT code", "energy_above_hull_meV_per_atom": 79, "magnetic_order": "ferromagnetic"}, "run_times": {"this_property": ["Our DFT code, r²SCAN single point with Bader charges (3 atoms, 5,400 k-points, spin-polarised): 1.9 min on 4 vCPUs (Intel Xeon)."]}}